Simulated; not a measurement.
{"formula": "RuRh2Al8", "space_group": "Immm", "property": "Mössbauer parameters", "of": {"nucleus": "99Ru"}, "method": {"name": "r²SCAN", "program": "dft", "known_error": "In our tests its isomer shifts missed 11 measured ones by 0.06 mm/s on average, of a range of 1.9."}, "notes": ["The parameters are for atoms at rest. Velocities are for the γ ray of 89.4 keV. The coupling is eQVzz, for the excited level's tabulated quadrupole moment Q of +231 mb (Stone, IAEA, INDC(NDS)-0833, 2021).", "The isomer shift is against Ru metal, from the density at the nucleus by a straight line that is fitted to the measured shifts of 11 sites. Four of those are complex ions, which we calculated in salts of our own choice. We haven't compared this nucleus's calculated couplings with measured ones."], "values": {"sites": {"Ru": {"isomer_shift_mm_per_s": -0.47, "quadrupole_coupling_mm_per_s": -0.4, "Vzz_1e21_V_per_m2": -5.2, "asymmetry": 0.35, "Vzz_axis": "along a"}}}, "structure": {"cell": {"a": 4.071, "b": 7.325, "c": 10.861}, "sites": [["Ru", "2a", 0, 0, 0], ["Rh", "4i", 0, 0, 0.3011], ["Al", "4h", 0, 0.1859, 0.5], ["Al", "4j", 0.5, 0, 0.1404], ["Al", "8l", 0, 0.2802, 0.1599]], "relaxed_in": "r²SCAN", "starting_structure": "a calculated one from the Alexandria database"}, "ground_state": {"method": "r²SCAN", "program": "dft", "energy_above_hull_meV_per_atom": 70, "magnetic_order": "none"}, "notes_on_the_results": {"notes": ["By Löwdin's projections, Ru's d orbitals hold 7.68 electrons, and dxy + dx²−y² − (dxz + dyz)/2 − dz² is −0.14, with z along the axis of Vzz. These counts move charge from anions to cations, so they compare only between sites with like neighbours, and to about 0.03 electron. A positive imbalance makes Vzz more positive, but uneven p orbitals, which aren't counted, often outweigh it."]}, "run_times": {"this_property": ["r²SCAN single point with electric field gradients (11 atoms, 1,296 k-points): 10 s on 16 vCPUs (Intel Xeon).", "r²SCAN single point with electric field gradients (11 atoms, 540 k-points): 23 s on 4 vCPUs (Intel Xeon).", "r²SCAN single point (11 atoms, 540 k-points): 28 s on 4 vCPUs (Intel Xeon).", "Together these used 6.1 vCPU-minutes."]}}